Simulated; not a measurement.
{"defect": "a vacancy of O", "place": "6.7 Å from the electrode's outer plane at interface 1, in the monoclinic HfO₂", "stack": "monoclinic HfO₂(010) between TiN(001) electrodes with 3.7 more O per nm²", "series": ["A vacancy of O (3-fold in the interior), in a stack of monoclinic HfO₂(010) between TiN(001) electrodes with 3.7 more O per nm², by its depth"], "model": "The clean cell has 296 atoms and an area of 107 Å², with sides of 10.6 and 10.7 Å. It repeats the electrode and the oxide with no vacuum, so it's a shorted capacitor with two interfaces, whose outer planes of metal are 21.8 Å apart. The electrode is 5 atomic planes of rock-salt TiN(001). It's strained by +2.5% and −3.0% in the plane, to fit the oxide, which has r²SCAN's lattice. The oxide has 4 O atoms beyond its formula for each interface. From interface 1 to 2, its planes of 8 cations have 12, 16, 16, 16, 16, 16, 16 and 12 O atoms before, between and after them. The learned potential PET-MAD annealed its faces from 2200 K, with springs that kept the electrode whole and the layers from mixing. r²SCAN took the lowest of 3 such stacks, tried 14 local disturbances on it (none of the last round lowered it by over 0.06 eV), and relaxed its atoms and period. It is one model, and a real interface has many structures. ", "method": "Plane-wave PAW DFT, with waves that fade out about a cutoff of 510 eV and end at 561, a shifted 2×2×1 k-mesh and 0.2 eV of Gaussian smearing, extrapolated to none. The meta-GGA r²SCAN and the screened hybrid HSE06 each relaxed all the atoms, and the meta-GGA LAK is a single point on r²SCAN's structures. Each functional's last run had a search for lower electronic states, and a free spin unless a note says otherwise. A hybrid gives the oxide the widest gap of these, and is the least suited to the metal. The learned potential PET-MAD relaxed 9 starts at this site. r²SCAN relaxed 2 of the resulting forms and the unrelaxed site, and then the lowest with its ions moved as for a higher and a lower charge. HSE06 began from r²SCAN's lowest, from any near rival of another charge, from the unrelaxed site, and with those moves if a level lay near the Fermi level. Before r²SCAN's lowest form was chosen, another learned potential relaxed 64 distortions of the best so far, which gave no new form to try. The lattice is the clean stack's. Every formation energy includes r²SCAN's step to a 4×4×1 mesh, which is −0.02 eV. The oxide's band edges are its bulk's in the same functional, lined up by the potential at its inner atoms. The cell is neutral, so any charge on the defect comes from the electrodes, whose Fermi level sets it. Every value is for this cell's 9.4 × 10¹³ defects per cm², with no correction to a lone defect. Inside the oxide that density favours smaller charges, lowers a positive defect's levels and raises a negative one's. No value has vibrations or temperature.", "known_errors": "Against 10 measured barriers for electrons, in stacks with stoichiometric interfaces, HSE06 was 1.34 eV off on average (42% of their size), mostly too low. That failed our check, as it did no better between like cases than predicting no change. Against 8 measured barriers for electrons, in stacks with oxidised interfaces, HSE06 was 0.80 eV off on average (25% of their size), mostly too low. That failed our check, as it did no better between like cases than predicting no change. A defect's shift of the barrier had the measured sign in 9 of 9 cases in HSE06, as a median over sites, though 7 of those medians were under 0.1 eV. No formation energy or size of a shift was checked. Where this model's barriers differ from a real gate's, a defect inside the oxide can take another charge there, and its energy differs by about its charge times that. In r²SCAN, doubling the cell's area (at one k-point) lowered the formation energies of charged defects inside the oxide by 0.07 to 0.21 eV in HfO₂ (four cases, averaging 3.5% of their mean size) and by 0.4 to 0.5 eV in SiO₂ (three, 23%). It moved two in amorphous Al₂O₃ by −0.1 and +0.7 eV, the second of which had rebuilt the small cell's glass, and two at an interface by up to 0.06 eV. A harder search, from other random starts, agreed within 0.02 eV in 22 of 23 sampled cases, and lowered one O vacancy in a glass by 1.4 eV (23%). Both used only PET-MAD. Further starts from another learned potential lowered 5 of 50 cases by over 0.1 eV, by a median of 0.4 eV (19%) and up to 4.8, and the method says whether this case had those. No search annealed, so a lower form can still be missed, above all in a glass.", "notes": ["In HSE06 and r²SCAN the bonding also changed over 5 Å from the defect (8 bonds), which is particular to this model, and the bands' shifts include that dipole.", "By a continuum model that is good to about a factor of two, with a charge of +2 its periodic copies raise the formation energy by roughly 0.2 eV, against a lone defect's between the same electrodes."], "conventions": "A formation energy exchanges atoms with O₂ molecules. Edges and peaks count from the Fermi level, and the near atoms' places from the defect, with z rising through the oxide from interface 1 to 2. The barrier runs from the Fermi level to the oxide's conduction edge, and HSE06's is for its own relaxed stack. The bands' shift fades towards a far electrode because the two are shorted. A peak is one in the density of Kohn–Sham states on the oxide's atoms near the defect, between −5 and +2.8 eV, and isn't a charge transition level. An orbital of both spins that lay wholly on those atoms would count as two states. The defect's charge state counts from the clean site, and is inferred from the count of electrons, the spin and the electrode's gain of Bader electrons, where those agree. Other charge states are given if they were found within 0.7 eV in r²SCAN, or 0.35 in HSE06. The electrode's gain is a tenth to four fifths of the charge, since the oxide's polarisation offsets part of it, and its outer layer can take part. The energy of moving this site's O atom elsewhere is the vacancy's formation energy plus that of the O in its new place, in a separate cell with r²SCAN's structure, so the two don't interact. A negative scavenging energy means that the electrode's interior would take it. An O that is added at the interface often takes another's site and pushes that one along it or into the oxide, so its energy depends on this model's structure.", "the_site_in_the_clean_stack_in_r²SCAN": [{"atom": "O163", "bonds_angstrom": ["Hf 2.02", "Hf 2.09", "Hf 2.12"], "bader_charge": -1.33}], "formation_energy_eV": {"HSE06": 5.69, "LAK": 5.7, "r²SCAN": 5.6}, "inferred_charge_state": {"HSE06": "+2", "LAK": "+2", "r²SCAN": "+2"}, "scavenging_energies_eV": {"on an inner site of the electrode's N, which is pushed towards the interface or into it": {"HSE06": 6.71, "LAK": 6.97, "r²SCAN": 6.52}, "in a vacancy of N that the electrode already has": {"HSE06": 1.88, "LAK": 1.52, "r²SCAN": 1.25}}, "moving_its_O_to_the_nearer_interface_eV": {"HSE06": 3.53, "LAK": 3.43, "r²SCAN": 3.28}, "electron_barrier_of_the_clean_interface_eV": {"HSE06": 1.87, "LAK": 1.81, "r²SCAN": 1.71}, "agreement_of_the_functionals": {"formation_energy": "the same sign in all, with a spread of 0.10 eV, or 2% of its mean size"}, "relaxed_structure": {"HSE06": {"bonds_angstrom": {"Hf179": {"O187": 2.02, "O195": 2.04, "O175": 2.09, "O191": 2.11, "O169": 2.13, "O165": 2.13}, "Hf155": {"O139": 1.99, "O142": 2.0, "O145": 2.06, "O167": 2.1, "O151": 2.15, "O172": 2.26}, "Hf159": {"O148": 2.0, "O151": 2.01, "O176": 2.05, "O169": 2.07, "O166": 2.23, "O143": 2.33}}, "distances_across_the_vacancy_angstrom": {"Hf155–Hf159": {"now": 3.78, "clean": 3.36}, "Hf179–Hf159": {"now": 3.84, "clean": 3.41}, "Hf179–Hf155": {"now": 4.42, "clean": 3.89}}, "new_bonds_between_host_atoms_angstrom": {"N21–Hf278": 2.57, "N108–Hf129": 2.71, "N116–Hf130": 2.23, "O126–Hf130": 2.68, "Hf129–O292": 2.52, "Hf132–O290": 2.56}, "broken_bonds_angstrom": {"Hf130–O141": 2.87, "Hf130–O149": 3.41, "O258–Hf278": 3.13}, "largest_move_of_a_host_atom_angstrom": {"within 5 Å": 0.47, "beyond": 0.6}, "near_atoms_angstrom": {"O169": [0.37, 2.04, 0.25], "Hf179": [-1.11, 1.21, 1.54], "O151": [1.35, -0.55, -1.84], "Hf159": [1.84, 1.17, -0.92], "Hf155": [-0.18, -1.99, -1.37], "O175": [-2.5, 0.0, 0.54], "O187": [-0.92, -0.6, 2.4], "O176": [2.58, 0.07, 0.64], "O139": [-1.26, -0.61, -2.32], "O172": [1.26, -2.48, 0.3], "O167": [-1.35, -2.6, 0.27], "O143": [0.33, 2.02, -2.49], "O165": [-2.24, 2.52, 0.29], "O191": [0.28, 2.06, 2.87], "Hf184": [2.56, -1.64, 1.82], "Hf153": [-0.93, 3.3, -1.26], "Hf183": [-2.72, -1.66, 1.81], "O166": [3.1, 2.55, 0.3], "O142": [1.17, -3.07, -2.37], "O145": [-1.67, -3.13, -2.23], "O195": [-2.37, 1.99, 2.94], "O148": [3.04, 2.15, -2.19]}}, "r²SCAN": {"bonds_angstrom": {"Hf179": {"O187": 2.01, "O195": 2.04, "O191": 2.1, "O175": 2.1, "O165": 2.13, "O169": 2.14}, "Hf155": {"O139": 1.98, "O142": 2.0, "O145": 2.07, "O167": 2.1, "O151": 2.15, "O172": 2.25}, "Hf159": {"O148": 2.0, "O151": 2.01, "O176": 2.05, "O169": 2.07, "O166": 2.23, "O143": 2.32}}, "distances_across_the_vacancy_angstrom": {"Hf155–Hf159": {"now": 3.78, "clean": 3.37}, "Hf179–Hf159": {"now": 3.85, "clean": 3.41}, "Hf179–Hf155": {"now": 4.39, "clean": 3.89}}, "new_bonds_between_host_atoms_angstrom": {"N21–Hf278": 2.6, "N108–Hf129": 2.7, "N116–Hf130": 2.46, "Hf129–O292": 2.55, "Hf132–O290": 2.54}, "broken_bonds_angstrom": {"Hf130–O149": 3.34, "O258–Hf278": 3.14}, "largest_move_of_a_host_atom_angstrom": {"within 5 Å": 0.49, "beyond": 0.4}}}, "other_minima_without_the_electronic_search": {"HSE06": [{"eV_higher": 0.81}]}, "electrons": {"HSE06": {"oxide_edges_nearest_the_defect_in_the_clean_stack_eV": {"valence": -3.81, "conduction": 1.87}, "those_edges_as_the_layer_of_defects_shifts_them_eV": {"valence": -4.07, "conduction": 1.61}, "peaks_that_it_adds_in_that_gap": [{"eV": 1.52, "state": "empty", "states_on_the_near_atoms": 1.5, "mostly_on": ["Hf155", "Hf179", "O169", "Hf159"]}], "bader_electrons_gained_by_the_electrode": 1.12, "bader_charges": {"Hf179": 2.73, "Hf155": 2.73, "Hf159": 2.75}, "their_changes_from_the_clean_stack": {"Hf179": -0.03, "Hf155": -0.06, "Hf159": -0.02}, "spin_on_the_near_atoms_muB": 0.0, "shift_of_the_oxide's_bands_eV_by_distance_from_that_interface": {"4 Å": -0.16, "9 Å": -0.26, "12 Å": -0.2, "15 Å": -0.07, "18 Å": 0.03}}, "LAK": {"oxide_edges_nearest_the_defect_in_the_clean_stack_eV": {"valence": -2.99, "conduction": 1.81}, "those_edges_as_the_layer_of_defects_shifts_them_eV": {"valence": -3.39, "conduction": 1.41}, "peaks_that_it_adds_in_that_gap": [{"eV": 1.17, "state": "empty", "states_on_the_near_atoms": 1.5, "mostly_on": ["Hf155", "Hf179", "O169"]}], "bader_electrons_gained_by_the_electrode": 1.07, "bader_charges": {"Hf179": 2.74, "Hf155": 2.73, "Hf159": 2.75}, "their_changes_from_the_clean_stack": {"Hf179": -0.04, "Hf155": -0.06, "Hf159": -0.02}, "spin_on_the_near_atoms_muB": 0.0, "shift_of_the_oxide's_bands_eV_by_distance_from_that_interface": {"4 Å": -0.24, "9 Å": -0.36, "12 Å": -0.3, "15 Å": -0.16, "18 Å": -0.02}}, "r²SCAN": {"oxide_edges_nearest_the_defect_in_the_clean_stack_eV": {"valence": -2.87, "conduction": 1.71}, "those_edges_as_the_layer_of_defects_shifts_them_eV": {"valence": -3.26, "conduction": 1.32}, "peaks_that_it_adds_in_that_gap": "none found", "bader_electrons_gained_by_the_electrode": 1.05, "bader_charges": {"Hf179": 2.69, "Hf155": 2.68, "Hf159": 2.7}, "their_changes_from_the_clean_stack": {"Hf179": -0.03, "Hf155": -0.06, "Hf159": -0.02}, "spin_on_the_near_atoms_muB": 0.0, "shift_of_the_oxide's_bands_eV_by_distance_from_that_interface": {"4 Å": -0.24, "9 Å": -0.35, "12 Å": -0.29, "15 Å": -0.15, "18 Å": -0.02}}}, "run_times": ["search of the defect's forms with the learned potential PET-MAD, 5 runs (295 to 297 atoms): 111 to 661 s each on 16 vCPUs (AMD EPYC).", "relaxation with r²SCAN, 20 runs (295 to 297 atoms): 136 to 667 s each on 16 vCPUs (AMD EPYC).", "single point with r²SCAN, 12 runs (295 to 297 atoms): 256 to 1,162 s each on 32 vCPUs (AMD EPYC).", "relaxation with r²SCAN, 2 runs (295 atoms): 36 to 48 s each on one H200.", "relaxation with r²SCAN, 3 runs (295 atoms): 434 to 1,445 s each on 32 vCPUs (AMD EPYC).", "relaxations with a learned potential, and not DFT, 5 runs (295 to 297 atoms): 9 to 16 s each on one shared H100.", "single point with HSE06, 3 runs (295 to 296 atoms): 201 to 417 s each on one H100.", "relaxation with HSE06 (296 atoms): 43 s on one H100.", "single point with HSE06, 4 runs (295 to 297 atoms): 195 to 423 s each on one H200.", "relaxation with HSE06, 3 runs (295 to 296 atoms): 64 to 77 s each on one H200.", "single point with LAK, 6 runs (295 to 297 atoms): 731 to 1,495 s each on 32 vCPUs (AMD EPYC).", "survey of an interstitial's places with the learned potential PET-MAD, 2 runs (297 atoms): 100 to 239 s each on 16 vCPUs (AMD EPYC).", "single point with PBEsol, 5 runs (295 to 297 atoms): 467 to 866 s each on 32 vCPUs (AMD EPYC)."]}